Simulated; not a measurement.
{"formula": "Y2CoIr3Si4", "space_group": "P-4m2", "property": "optical response and colour of a metal", "method": {"name": "r²SCAN", "program": "dft", "known_error": "In our tests on 21 metals, its reflectance near 633 nm missed the measured one by 4 percentage points in the median, but by 19 to 28 in copper, TiN and AuAl₂, and in an earlier test by 38 in VN."}, "notes": ["The spectrum is that of independent particles, without local fields or spin–orbit coupling. The free electrons' damping isn't calculated, but taken as 0.1 eV. The transitions between bands are smeared by 0.1 eV, and their lifetimes, which would smooth peaks and dips, are left out.", "A reflectance is a flat surface's at normal incidence, and the colour is that of its mirror reflection in daylight. They and ε are means over polarisations. The film is free-standing and has that mean ε, and the sunlight is AM1.5G. The sphere is far smaller than the wavelength, and a value for a range is a mean over photon energy.", "The lowest plasmon is taken as the first energy at which ε₁ rises through zero with an ε₂ under 2, or under 5 if that zero is sharp. The strongest peak of energy loss can lie far higher. Over 8 eV ε₁ often grazes zero, so the plasmon can be many eV wide, and another zero could have counted. Its energy hasn't been tested against measurement.", "The remaining notes are on the crystal's structure and ground state.", "r²SCAN puts the magnetic metals Cr, Fe and Co too low in energy beside many of their compounds, so one that has been made can seem unstable, most of all where that element is among its competing phases."], "values": {"unscreened_plasma_energy_of_free_electrons_eV": 3.97, "least_unscreened_plasma_energy_over_polarisations_eV": 2.35, "polarisation_of_plasmon_and_onset": "across c", "lowest_plasmon_eV": 19.56, "interband_onset_eV": null, "reflectance_percent": {"450 nm": 47, "550 nm": 52, "633 nm": 56, "650 nm": 56}, "permittivity_at_633_nm": {"ε1": -3.6, "ε2": 17}, "interband_ε2": {"0.5 eV": 55, "0.75 eV": 44, "1 eV": 42, "1.25 eV": 27, "1.5 eV": 26, "2 eV": 17, "3 eV": 9.6, "5 eV": 7.4}, "plasmonic_quality_−ε1/ε2_at_633_nm": 0.21, "colour_CIELAB": {"L*": 77, "a*": 1, "b*": 6, "C*": 6}, "sunlight_absorbed_by_an_opaque_piece_percent": 42, "daylight_through_a_10_nm_film_percent": 30, "width_of_hyperbolic_range_eV": 0.0, "absorption_of_a_small_sphere_in_water_um2_per_um3": {"400 to 700 nm": 20, "700 to 1350 nm": 5.4}, "mean_interband_ε2_from_800_to_2500_nm": 38}, "structure": {"cell": {"a": 4.051, "c": 9.853}, "sites": [["Y", "2g", 0, 0.5, 0.249], ["Co", "1a", 0, 0, 0], ["Ir", "1b", 0.5, 0.5, 0], ["Ir", "2g", 0, 0.5, 0.6316], ["Si", "1c", 0.5, 0.5, 0.5], ["Si", "1d", 0, 0, 0.5], ["Si", "2g", 0, 0.5, 0.8739]], "relaxed_in": "r²SCAN", "starting_structure": "a calculated one from the Alexandria database"}, "ground_state": {"method": "r²SCAN", "program": "dft", "energy_above_hull_meV_per_atom": 59, "magnetic_order": "none"}, "notes_on_the_results": {"notes": ["The free electrons' plasma energy is 3.97 eV (4.6 across c and 2.3 along c). The plasmon is given for light polarised across c, where the crystal conducts best. That polarisation's ε₁ first rises through zero at 2.48 eV, but with an ε₂ of 13 that is too damped to count as a plasmon. The lowest zero that is sharp, or has little loss, is the plasmon at 19.56 eV.", "For light polarised across c, the ε₂ of the transitions between bands is already over 1 at 0.3 eV, the lowest energy that is looked at, so no onset is given. A clear window, in which it stays under 1 just above the plasmon, is looked for only where the plasmon lies under 5 eV.", "At 633 nm, by axis, ε is −1.3 + 17i across c and −8.1 + 19i along c. Depending on the polarisation, it reflects 52% across c and 62% along c, a contrast of 10 points.", "The absorption of a small sphere of it in water has no strong, clear peak between 0.5 and 5 eV, but rises to 48 μm² per μm³ by 5 eV. The sphere's plasmon needs ε₁ near −3.5 and a small ε₂.", "From 0.3 eV, the lowest energy that is looked at, to 0.89 eV, ε₁ is negative for one polarisation and positive for another, and that is the widest of several such stretches. But to count as hyperbolic it has to be larger in size than ε₂ in both, and no such range is 0.05 eV wide. Within that stretch it comes nearest at 0.72 eV, where ε is −21 + 34i across c and 34 + 70i along c."]}, "run_times": {"this_property": ["r²SCAN single point with independent-particle optics (10 atoms, 384 k-points, 192-point k-mesh for the optics, 135 bands, k·p interpolation between the k-points): 76 s on 4 vCPUs (AMD EPYC)."]}}